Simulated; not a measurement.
{"formula": "TlSrPS4", "space_group": "Pnma", "property": "electric field gradients and quadrupole couplings", "method": {"name": "r²SCAN+rVV10", "program": "dft", "known_error": "In our tests on 74 crystals, 83 quadrupole couplings of various elements lay typically 10% from the measured ones, and within 25% four times in five, though small ones can be far off."}, "notes": ["The gradients are for atoms at rest. Vzz is the tensor's principal value of largest size. A coupling is the size of eQVzz/h, for the isotope's tabulated quadrupole moment Q (Stone, IAEA, INDC(NDS)-0833, 2021). A site's number counts its element's sites in the structure's order.", "Spin–orbit coupling is left out, which can move the gradients at and beside Tl. In our tests it moved some heavy elements' by next to nothing, and Bi's in Bi₂Se₃ by over half.", "We haven't compared a gradient at Tl with measurement, so the known error doesn't cover it.", "The remaining notes are on the crystal's structure and ground state.", "The gap in r²SCAN+rVV10 is typically 20 to 30% too narrow, by our tests.", "With spin–orbit coupling a gap in r²SCAN+rVV10 is usually too narrow, so it needn't be nearer the real one than the gap without."], "values": {"sites": {"Tl": {"Vzz_1e21_V_per_m2": 5.19, "asymmetry": 0.74}, "Sr": {"Vzz_1e21_V_per_m2": -3.16, "asymmetry": 0.64, "isotope": "87Sr", "quadrupole_coupling_size_MHz": 23.3, "highest_NQR_line_MHz": 3.75}, "P": {"Vzz_1e21_V_per_m2": -0.32, "asymmetry": 0.28}, "S1": {"Vzz_1e21_V_per_m2": 18.5, "asymmetry": 0.06, "Vzz_axis": "towards a neighbouring P", "isotope": "33S", "quadrupole_coupling_size_MHz": 31.0, "highest_NQR_line_MHz": 15.5}, "S2": {"Vzz_1e21_V_per_m2": 18.1, "asymmetry": 0.01, "Vzz_axis": "towards a neighbouring P", "isotope": "33S", "quadrupole_coupling_size_MHz": 30.3, "highest_NQR_line_MHz": 15.2}, "S3": {"Vzz_1e21_V_per_m2": 17.0, "asymmetry": 0.05, "Vzz_axis": "towards a neighbouring P", "isotope": "33S", "quadrupole_coupling_size_MHz": 28.5, "highest_NQR_line_MHz": 14.2}}}, "structure": {"cell": {"a": 12.415, "b": 6.585, "c": 8.667}, "sites": [["Tl", "4c", 0.1057, 0.25, 0.1256], ["Sr", "4c", 0.1373, 0.25, 0.6094], ["P", "4c", 0.3486, 0.25, 0.8754], ["S", "4c", 0.432, 0.25, 0.0786], ["S", "4c", 0.4452, 0.25, 0.6853], ["S", "8d", 0.2489, 0.0019, 0.8655]], "relaxed_in": "r²SCAN+rVV10", "starting_structure": "a measured one from the Crystallography Open Database"}, "ground_state": {"method": "r²SCAN+rVV10", "program": "dft", "energy_above_hull_meV_per_atom": 0, "magnetic_order": "none"}, "notes_on_the_results": {"notes": ["By Löwdin's projections, S1's p orbital along the axis of Vzz holds 1.18 electrons, and the two across it 1.72 each on average; S2's p orbital along the axis of Vzz holds 1.19 electrons, and the two across it 1.71 each on average; S3's p orbital along the axis of Vzz holds 1.20 electrons, and the two across it 1.69 each on average. These counts move charge from anions to cations, so they compare only between sites with like neighbours, and to about 0.03 electron. In our tests such counts followed large changes of a gradient, but not always those of about 10%."]}, "run_times": {"this_property": ["r²SCAN+rVV10 single point with electric field gradients (28 atoms, 72 k-points): 19 s on 16 vCPUs (AMD EPYC).", "r²SCAN+rVV10 single point (28 atoms, 72 k-points): 21 s on 16 vCPUs (AMD EPYC).", "Together these used 11 vCPU-minutes."]}}